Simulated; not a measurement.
{"formula": "LaNb7O12", "space_group": "P2_1/c", "property": "doping limits", "method": {"name": "r²SCAN supercells of the charged native defects, at one k-point, corrected for their size, and set against HSE06's band edges", "program": "VASP 6.6.1, with our DFT code for the band edges and the permittivity, and pydefect 0.10.1 for the correction", "known_error": "Where two crystals' limits differed by 0.75 eV or more, the one with the lower value had reached the higher measured carrier density in 26 of 26 p-type pairs, mostly against three oxides, and 36 of 47 n-type ones, and in wide gaps the limits can be too hopeful by 0.7 eV or more."}, "notes": ["A limit is the Fermi level at which the first of these native defects costs nothing, and says nothing of whether a dopant dissolves or is shallow."], "values": {"host_band_gap_eV": 1.21, "p_type_limit_above_valence_band_eV": -0.34, "n_type_limit_below_conduction_band_eV": -0.12, "growth_for_these_limits": "the best for each doping"}, "structure": {"cell": {"a": 10.797, "b": 9.226, "c": 10.341, "beta": 104.35}, "sites": [["La", "4e", 0.3335, 0.017, 0.0508], ["Nb", "4e", -0.0001, 0.1146, 0.8398], ["Nb", "4e", 0.1489, 0.6273, 0.9613], ["Nb", "4e", 0.1553, 0.1254, 0.6176], ["Nb", "4e", 0.2799, 0.1159, 0.4075], ["Nb", "4e", 0.2824, 0.6235, 0.2324], ["Nb", "4e", 0.4118, 0.6343, 0.0319], ["Nb", "4e", 0.419, 0.1192, 0.6846], ["O", "2a", 0, 0, 0], ["O", "2c", 0, 0, 0.5], ["O", "4e", 0.0043, 0.2323, 0.6839], ["O", "4e", 0.1363, 0.741, 0.621], ["O", "4e", 0.1388, 0.5056, 0.7839], ["O", "4e", 0.1508, 0.0089, 0.7937], ["O", "4e", 0.1508, 0.236, 0.9541], ["O", "4e", 0.2809, 0.7291, 0.4208], ["O", "4e", 0.2912, 0.2313, 0.2206], ["O", "4e", 0.4139, 0.7304, 0.6873], ["O", "4e", 0.4238, 0.2491, 0.0186], ["O", "4e", 0.4292, 0.502, 0.3562], ["O", "4e", 0.4309, 0.5007, 0.8621]], "relaxed_in": "r²SCAN", "starting_structure": "a calculated one from the Materials Project"}, "ground_state": {"method": "r²SCAN", "program": "our DFT code", "energy_above_hull_meV_per_atom": 0, "magnetic_order": "none"}, "notes_on_the_results": {"notes": ["The limits are from vacancies of La, Nb and O; interstitial La, Nb and O; the antisites La on Nb, La on O, Nb on La, Nb on O, O on La and O on Nb. Of the sites of Nb and O, only three each were calculated. Net charges are in brackets, with any spin. The elements' usual charges are no guide here, so each is taken with its electrons paired at growing charges of both signs, up to one that is too great for it, and beyond 4 only as far as its ions' full charges lead. One that involves only La keeps its usual charge, though. Unpaired electrons are tried where one of those states has a level for them. A listed state needn't be the defect's stable one anywhere in the gap, and at a high charge may include carriers that the host traps beside it. A defect that rebuilds its bonds in a way that wasn't calculated may cost less, which would make a limit too hopeful. The supercell has 80 atoms, and its images lie 9.2 Å apart. There, at one mean-value k-point, away from Γ, VASP relaxed 203 defect structures with PBEsol, and then, with r²SCAN, each defect's best at each charge that it held. A relaxation stops, often at its first step in the second functional, once it is predicted to gain under 4 meV more in the first or 8 meV in the second, and that gain is counted. One that runs out of steps may have up to 50 meV left. The size correction (after Kumagai and Oba) uses a static permittivity of 24 to 39 by axis.", "Aligned by the mean electrostatic potential, HSE06's valence-band top lies 0.33 eV below r²SCAN's, and its conduction-band bottom 0.26 eV above r²SCAN's, whose gap is 0.61 eV with the supercell's settings. The chemical potentials are bounded by the crystal's competing phases, calculated in our DFT code with r²SCAN at 0 K, and by O₂ at 1000 K and 1 bar, with free energies from CODATA and the NIST-JANAF tables. Any lower form of its own formula is ignored.", "p-type limit: −0.34 eV, counted from the valence-band top into the gap, and so inside the band. Only with the Fermi level there would the O vacancy (2+) cost nothing. This is in the growth that favours p-type doping most, with chemical potentials, counted from the elements at 0 K, of −4.78 eV for La, −0.88 eV for Nb and −3.75 eV for O, in equilibrium with solid LaNb₃O₆ from our own calculations and solid NbO₂ from the Materials Project. The limit depends on how stable solid LaNb₃O₆ really is, for which only a predicted structure was used.", "In that growth, with the Fermi level at the valence-band top, the formation energies, in the order in which the donors would pin it, are 0.68 eV for the O vacancy (2+), 1.06 eV for interstitial Nb (3+), 1.26 eV for interstitial Nb (2+, spin 1/2), 2.37 eV for Nb on O (3+), 4.26 eV for Nb on O (5+), 1.77 eV for Nb on La (2+), 3.88 eV for Nb on O (4+, spin 1/2), 5.31 eV for La on O (5+), 4.74 eV for La on Nb (4+), 8.66 eV for Nb on O (7+), 2.51 eV for Nb on O (2+, spin 1/2), 5.27 eV for La on O (4+, spin 1/2), 8.61 eV for Nb on O (6+, spin 1/2), 1.61 eV for O on Nb (+), 4.85 eV for interstitial La (3+), 1.69 eV for interstitial Nb (+, spin 1), 3.66 eV for La on Nb (2+), 1.85 eV for Nb on La (+, spin 1/2), 2.10 eV for the Nb vacancy (+), 6.33 eV for La on O (3+), 2.38 eV for Nb on O (+), 5.09 eV for interstitial La (2+, spin 1/2), 6.85 eV for La on O (2+, spin 1/2), 3.88 eV for La on Nb (+, spin 1/2) and 7.51 eV for La on O (+). Where a defect costs more at a greater charge, by these energies it never takes that charge with the Fermi level in the gap. Around the O vacancy (2+), its 2 nearest Nb (at first 1.96 Å away) move about 0.3 Å outwards.", "n-type limit: −0.12 eV, counted from the conduction-band bottom into the gap, and so inside the band. Only with the Fermi level there would the La vacancy (3−) cost nothing. By HSE06's edges that is too near the edge to tell whether n-type doping is hindered. This is in the growth that favours n-type doping most, with chemical potentials, counted from the elements at 0 K, of −4.21 eV for La, −0.31 eV for Nb and −4.13 eV for O, in equilibrium with solid LaNb₃O₆ from our own calculations and solid NbO from the Materials Project. The limit depends on how stable solid LaNb₃O₆ really is, for which only a predicted structure was used.", "In that growth, with the Fermi level at the conduction-band bottom, the formation energies, in the order in which the acceptors would pin it, are 0.35 eV for the La vacancy (3−), 1.41 eV for Nb on O (3−), 3.25 eV for the Nb vacancy (5−), 1.95 eV for the Nb vacancy (3−), 1.38 eV for Nb on O (2−, spin 1/2), 3.51 eV for O on La (4−, spin 1/2), 3.64 eV for the Nb vacancy (4−, spin 1/2), 1.94 eV for La on Nb (2−), 4.12 eV for La on Nb (4−), 2.11 eV for interstitial O (2−), 4.22 eV for interstitial O (4−), 2.12 eV for the Nb vacancy (2−, spin 1/2), 1.13 eV for interstitial Nb (−), 8.58 eV for O on Nb (7−), 3.98 eV for O on La (3−), 4.37 eV for interstitial O (3−, spin 1/2), 5.84 eV for interstitial Nb (4−, spin 1/2), 2.93 eV for Nb on La (2−), 1.47 eV for Nb on O (−), 9.39 eV for O on Nb (5−), 5.74 eV for interstitial Nb (3−), 2.12 eV for O on Nb (−), 2.50 eV for the Nb vacancy (−, spin 1), 8.72 eV for O on Nb (3−), 4.37 eV for O on La (−) and 8.01 eV for La on O (−). Where a defect costs more at a greater charge, by these energies it never takes that charge with the Fermi level in the gap. For a lower form of O on Nb (5−) there is only a rough estimate from PBEsol, by which it would pin the Fermi level later. Around the La vacancy (3−), its 8 nearest O (at first 2.41 to 2.89 Å away) move about 0.15 Å outwards.", "The Nb vacancy (3+), the Nb vacancy (2+), the O vacancy (4+), the O vacancy (3+), interstitial Nb (5+), interstitial Nb (4+), interstitial O (2+), interstitial O (+), La on Nb (3+), Nb on La (4+), Nb on La (3+), O on La (+), O on Nb (3+) and O on Nb (2+) are left out, since each doesn't hold that charge here, and takes electrons from the valence band or from distant atoms. The O vacancy (2−), the O vacancy (−), La on O (3−), La on O (2−), Nb on La (4−), Nb on La (−), Nb on La (3−) and O on La (5−) are left out, since each doesn't hold that charge here, and gives electrons to the conduction band or to distant atoms. Whether a defect holds a charge was tested only in PBEsol or r²SCAN, so a state that is left out might be held with the Fermi level between r²SCAN's band edge and HSE06's. Both limits lie beyond r²SCAN's own band edges, so such a state could pin the Fermi level sooner. A hole or an electron in a wide orbital that is made of a band's own states is taken to move with that band's edge from r²SCAN to HSE06. The formation energies above include that change, which is 0.66 eV for La on Nb (4+), 0.53 eV for La on O (3+), 0.66 eV for Nb on O (5+), 0.33 eV for Nb on O (4+, spin 1/2), 0.26 eV for interstitial Nb (4−, spin 1/2), 0.53 eV for interstitial O (4−), 0.53 eV for interstitial O (3−, spin 1/2), 0.53 eV for La on O (−) and 0.53 eV for Nb on La (2−).", "The remaining notes are on the crystal's structure and ground state.", "At its size, the gap in r²SCAN is typically 20 to 40% too narrow, by our tests, and can be under half the real one."]}, "run_times": {"this_property": ["Our DFT code, r²SCAN single point (80 atoms, 12 k-points): 94 s on 4 vCPUs (Intel Xeon Platinum 8488C).", "Our DFT code, HSE06 single point (80 atoms, 6 k-points): 5.6 min on 32 vCPUs (AMD EPYC).", "Our DFT code, r²SCAN single point with band energies (80 atoms, 24 k-points, bands at 4 k-points): 76 s on 4 vCPUs (Intel Xeon 6975P-C).", "Our DFT code, r²SCAN DFPT Γ-point phonons, permittivity and Born charges with their ground state (80 atoms, 36 k-points, further k-points of its own for the field's response): 46 s on one H100 GPU.", "pydefect, finite-size charge corrections, 258 runs: 2 to 4 s each on 4 vCPUs, summing to 8.9 min.", "Its runs, timed or not, include those on the perfect crystal, and any on an element, but not those behind its hull of competing phases."]}}